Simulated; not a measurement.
{"formula": "Tl2SeO4", "space_group": "Pnma", "property": "the elastic constants, and the bulk, shear and Young's moduli", "method": {"name": "small strains, starting from the crystal as relaxed in r²SCAN", "program": "our DFT code", "run_in": "r²SCAN", "as_run": ["Our DFT code strained the relaxed crystal, in r²SCAN."], "by_quantity": ["bulk modulus: r²SCAN, Hill's mean"], "in_general": "The cell is strained slightly along each independent direction, its atoms are relaxed, and the elastic constants are read from the stresses, in the ground state's own method and magnetic order. The moduli are Hill's means for a dense polycrystal at 0 K. They say how a perfect crystal gives at first, and nothing of when it yields or breaks. Our DFT code, VASP or ABINIT gives the forces and stresses, and our own scripts fit the constants to them. Outside our DFT code they also relax the atoms, and they correct VASP's stress for its cutoff."}, "notes": ["Our DFT code strained the relaxed crystal, in r²SCAN."], "structure": {"cell": {"a": 8.008, "b": 5.874, "c": 11.257}, "sites": [["Tl", "4c", 0.0153, 0.25, 0.2226], ["Tl", "4c", 0.3252, 0.25, 0.9186], ["Se", "4c", 0.2933, 0.25, 0.5712], ["O", "4c", 0.2537, 0.25, 0.4265], ["O", "4c", 0.4953, 0.25, 0.5982], ["O", "8d", 0.2077, 0.0176, 0.6277]], "relaxed_in": "r²SCAN", "starting_structure": "a measured one from the Crystallography Open Database"}, "values": {"bulk_modulus_in_GPa": 24, "shear_modulus_in_GPa": 7, "Young's_modulus_in_GPa": 20}, "notes_on_the_results": {"notes": ["Elastic constants in GPa (atoms relaxed under strains of about 1%, x along a and y in the plane of a and b): C₁₁ = 36.8, C₁₂ = 18.4, C₁₃ = 15.7, C₂₂ = 42.9, C₂₃ = 24.9, C₃₃ = 28.4, C₄₄ = 6.0, C₅₅ = 6.7, C₆₆ = 9.1.", "A polycrystal, by Hill's mean: bulk modulus 24.3 GPa, shear modulus 7.3 GPa, Young's modulus 19.9 GPa, Poisson's ratio 0.36."]}, "run_times": {"this_calculation": ["Our DFT code, r²SCAN relaxation in a fixed cell for the elastic constants, 7 runs (28 atoms, 36 k-points): from 14 s (1 step) to 62 s (7 steps) on 16 vCPUs, summing to 3.8 min."]}}